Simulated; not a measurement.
{"formula": "LaNi2Sn2", "space_group": "P2_1/m", "property": "optical response and colour of a metal", "method": {"name": "r²SCAN", "program": "dft", "known_error": "In our tests on 21 metals, its reflectance near 633 nm missed the measured one by 4 percentage points in the median, but by 19 to 28 in copper, TiN and AuAl₂, and in an earlier test by 38 in VN."}, "notes": ["The spectrum is that of independent particles, without local fields or spin–orbit coupling. The free electrons' damping isn't calculated, but taken as 0.1 eV. The transitions between bands are smeared by 0.1 eV, and their lifetimes, which would smooth peaks and dips, are left out.", "A reflectance is a flat surface's at normal incidence, and the colour is that of its mirror reflection in daylight. They and ε are means over polarisations. The film is free-standing and has that mean ε, and the sunlight is AM1.5G. The sphere is far smaller than the wavelength, and a value for a range is a mean over photon energy. The dip is the lowest clear local minimum from 390 to 750 nm, and its place is only rough.", "r²SCAN misplaces the f levels of La, so the transitions from or to them are unreliable.", "The lowest plasmon is taken as the first energy at which ε₁ rises through zero with an ε₂ under 2, or under 5 if that zero is sharp. The strongest peak of energy loss can lie far higher. Over 8 eV ε₁ often grazes zero, so the plasmon can be many eV wide, and another zero could have counted. Its energy hasn't been tested against measurement."], "values": {"unscreened_plasma_energy_of_free_electrons_eV": 4.14, "least_unscreened_plasma_energy_over_polarisations_eV": 3.48, "polarisation_of_plasmon_and_onset": "in the direction in which the crystal conducts best", "lowest_plasmon_eV": 13.63, "interband_onset_eV": null, "reflectance_percent": {"450 nm": 40, "550 nm": 43, "633 nm": 46, "650 nm": 46}, "permittivity_at_633_nm": {"ε1": -0.24, "ε2": 12}, "dip_in_reflectance": {"wavelength_nm": 410, "reflectance_percent": 37}, "interband_ε2": {"0.5 eV": 64, "0.75 eV": 38, "1 eV": 26, "1.25 eV": 20, "1.5 eV": 15, "2 eV": 12, "3 eV": 9.7, "5 eV": 8.2}, "plasmonic_quality_−ε1/ε2_at_633_nm": 0.02, "colour_CIELAB": {"L*": 72, "a*": 0, "b*": 4, "C*": 4}, "sunlight_absorbed_by_an_opaque_piece_percent": 45, "daylight_through_a_10_nm_film_percent": 37, "width_of_hyperbolic_range_eV": 0.0, "absorption_of_a_small_sphere_in_water_um2_per_um3": {"400 to 700 nm": 19, "700 to 1350 nm": 8.0}, "mean_interband_ε2_from_800_to_2500_nm": 30}, "structure": {"cell": {"a": 4.508, "b": 4.454, "c": 10.12, "beta": 92.08}, "sites": [["La", "2e", 0.2331, 0.25, 0.2397], ["Ni", "2e", 0.2624, 0.25, 0.6276], ["Ni", "2e", 0.81, 0.25, 0.0015], ["Sn", "2e", 0.2896, 0.25, 0.8804], ["Sn", "2e", 0.7519, 0.25, 0.5002]], "relaxed_in": "r²SCAN", "starting_structure": "a calculated one from the Open Quantum Materials Database"}, "ground_state": {"method": "r²SCAN", "program": "dft", "energy_above_hull_meV_per_atom": 0, "magnetic_order": "none"}, "notes_on_the_results": {"notes": ["The free electrons' plasma energy is 4.14 eV (4.4 along b, 4.4 at 5° from a and 3.5 nearly perpendicular to the ab plane). The plasmon is given for light polarised in the direction in which the crystal conducts best. That polarisation's ε₁ first rises through zero at 2.26 eV, but with an ε₂ of 12 that is too damped to count as a plasmon. The lowest zero that is sharp, or has little loss, is the plasmon at 13.63 eV.", "Up to 8 eV, the mean ε₂ of the transitions between bands has a local peak of 14 at 3.7 eV. For light polarised in the direction in which the crystal conducts best, the ε₂ of the transitions between bands is already over 1 at 0.3 eV, the lowest energy that is looked at, so no onset is given. A clear window, in which it stays under 1 just above the plasmon, is looked for only where the plasmon lies under 5 eV.", "At 633 nm, by axis, ε is −1.5 + 14i at 14° from a, −1.1 + 14i along b and 1.9 + 9.2i at 12° from c. Depending on the polarisation, the reflectance runs from 37 to 50%, a contrast of 13 points.", "The absorption of a small sphere of it in water has no strong, clear peak between 0.5 and 5 eV, but rises to 62 μm² per μm³ by 5 eV. The sphere's plasmon needs ε₁ near −3.5 and a small ε₂.", "From 1.81 eV to 2.40 eV, ε₁ is negative for one polarisation and positive for another. But to count as hyperbolic it has to be larger in size than ε₂ in both, and no such range is 0.05 eV wide. Within that stretch it comes nearest at 1.91 eV, where ε is −1.9 + 14i nearly perpendicular to the bc plane and 1.3 + 9.1i at 10° from c."]}, "run_times": {"this_property": ["r²SCAN single point with independent-particle optics (10 atoms, 294 k-points, 147-point k-mesh for the optics, 181 bands, k·p interpolation between the k-points): 4.6 min on 4 vCPUs (Intel Xeon)."]}}